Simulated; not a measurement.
{"formula": "Sr3Cu2Sc2O5S2", "space_group": "I4/mmm", "property": "an insulator's quasiparticle gap, as photoemission measures it", "method": {"name": "G₀W₀, starting from the crystal as relaxed in r²SCAN", "program": "dft", "settings": {"start": "HSE06"}, "as_run": ["G₀W₀ from HSE06, by the DFT code, on the structure that r²SCAN relaxed in the DFT code, with the screening's full dependence on frequency and without spin–orbit coupling or phonons."], "by_quantity": ["band gap, least direct gap: G₀W₀ from HSE06"], "in_general": "One step of many-body perturbation theory corrects a starting functional's band edges for screened exchange and correlation. Excitons, phonons and spin–orbit coupling, which usually lower absorption edges, are left out. Started from r²SCAN it averaged 0.1 eV above 24 simple solids' measured gaps, and started from HSE06 0.3, scattering by 0.2. Those tests extrapolated the basis, where this calculation takes the DFT code's correction for it, and their errors needn't hold where compact d or f levels form a band edge. The DFT code calculates the quasiparticle levels. Our own scripts extrapolate them in k-points, apply the DFT code's correction for the incomplete basis, interpolate the corrections onto the crystal's denser bands, and for heavy atoms may estimate spin–orbit coupling from its effect in r²SCAN."}, "notes": ["G₀W₀ from HSE06, by the DFT code, on the structure that r²SCAN relaxed in the DFT code, with the screening's full dependence on frequency and without spin–orbit coupling or phonons."], "caution": "Some of these results are doubtful; see the notes after them.", "values": {"band_gap_by_G₀W₀_from_HSE06_in_eV": 3.66, "least_direct_gap_by_G₀W₀_from_HSE06_in_eV": 3.66, "excess_of_the_least_direct_gap_over_the_band_gap_by_G₀W₀_from_HSE06_in_eV": 0}, "structure": {"cell": {"a": 4.068, "c": 25.936}, "sites": [["Sr", "2a", 0, 0, 0], ["Sr", "4e", 0, 0, 0.1445], ["Cu", "4d", 0, 0.5, 0.25], ["Sc", "4e", 0, 0, 0.4237], ["O", "2b", 0, 0, 0.5], ["O", "8g", 0, 0.5, 0.0864], ["S", "4e", 0, 0, 0.3009]], "relaxed_in": "r²SCAN", "starting_structure": "a measured one from the Crystallography Open Database"}, "notes_on_the_results": {"notes": ["Band gap by G₀W₀: 3.66 eV, direct, at Γ. Other k-points, in another valley or along a flat band, lie so near an edge in energy that whether the gap is direct is too close to tell. Taken at face value, the valence band is 0.05 eV lower at a point near k = (0.12, 0, 1) than at Γ. Here k is in the reciprocal axes of the conventional cell.", "In HSE06, G₀W₀'s two edge states lie 3.09 eV apart. With bare exact exchange in place of HSE06's exchange and correlation they would lie 11.1 eV apart, so screening takes back 7.5 eV. The quasiparticles' weights Z are 0.77 at the top and 0.83 at the bottom.", "Convergence: 25 k-points, with the screening and the empty bands cut off at 100 eV, give an unconverged 3.19 eV between the final edge states. Extrapolating the mesh, from 9 and 25 points, changes that by −0.03 eV. The DFT code's own correction for the incomplete basis, taken from two further runs on that finer mesh, one without it and one with it and with the program's own choice of bands and screening cutoff, changes those states' separation by +0.49 eV. An edge lies between the mesh's points, where the correction is interpolated. The numerical error is about ±0.25 eV, mostly from the basis. That error's share from the basis isn't measured for this crystal, but is taken as 40% of the correction, and at least 0.25 eV.", "The compact d levels of Cu converge very slowly with the basis in GW, so where they form a band edge, the gap rests on the DFT code's correction for that basis, and may be off by a few tenths of an eV. Spin–orbit coupling narrows r²SCAN's gap by 0.02 eV."], "on_the_method": {"caveats": ["The compact d levels of Cu converge very slowly with the basis in GW, so where they form a band edge, the gap rests on the DFT code's correction for that basis, and may be off by a few tenths of an eV.", "An edge lies between the mesh's points, where the correction is interpolated. The numerical error is about ±0.25 eV, mostly from the basis. That error's share from the basis isn't measured for this crystal, but is taken as 40% of the correction, and at least 0.25 eV."], "uncertainty_of_the_calculation": {"band gap": "0.25 eV"}}}, "run_times": {"this_calculation": ["G₀W₀@HSE06 quasiparticle energies with their ground state, 2 runs (14 atoms, 553 bands, 100 eV screening cutoff): 36 s (9 k-points) and 86 s (25 k-points) on 4 vCPUs (Intel Xeon).", "G₀W₀@HSE06 quasiparticle energies without the basis correction, with their ground state (14 atoms, 25 k-points, 553 bands, 100 eV screening cutoff): 2.0 min on 4 vCPUs (Intel Xeon).", "G₀W₀@HSE06 quasiparticle energies with the basis correction, with their ground state (14 atoms, 25 k-points, 373 bands, 101 eV screening cutoff): 2.3 min on 4 vCPUs (Intel Xeon).", "r²SCAN single point with band energies (14 atoms, 49 k-points, bands at 7 k-points): 8 s on 4 vCPUs (Intel Xeon).", "r²SCAN+SOC single point with band energies (14 atoms, 49 k-points, with a search for the band edges over many further k-points): 30 s on 16 vCPUs (Intel Xeon).", "Together these used 34 vCPU-minutes."]}}